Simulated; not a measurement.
{"material": "amorphous SiO₂/largely crystalline HfO₂ with an oxide layer of 75% La and 25% Lu", "family": "dipole layers between amorphous silica and largely crystalline hafnia", "design": {"dopant": "Lu", "codopant": "La", "share": 75}, "added_cations_1e14_per_cm2": {"La": 5.44, "Lu": 1.81}, "method": "Learned potentials made this structure. NEP89 quenched the two films, and PET-MAD relaxed them, and then, with every mass set to 25 u, melted the middle of the stack at 5000 K, held it at 3200 K for 4.5 ps, cooled it to 1400 K in 9 ps and then to 100 K, and relaxed it. r²SCAN at 500 eV (PAW, Γ point, dipole correction) then relaxed it for up to 12 steps, towards 0.12 eV/Å. Atoms tagged 0 stayed where the potentials put them, and those tagged 2 moved as one body. The undoped stacks' and crystalline oxides' values were calculated beforehand in the DFT code, with the same PAW files. A threshold shift is the vacuum step of a blank, which is the same stack with a layer of HfO₂, less this stack's.", "check_against_measurements": "This method missed its check: for six elements, differences between mean shifts were 0.32 V off, where 0.25 was allowed and predicting no change gives 0.44. That supports a large change's direction, and not its size. The other quantities are unchecked. No measured shift was compared for Lu.", "limits": "There is no silicon channel, gate metal or fixed charge, and the layer was put at the interface by hand. The potentials have no explicit long-range electrostatics. PET-MAD's energies favour large dipoles more than r²SCAN's do, so it probably exaggerates differences between layers. The slab's free faces can set its gap. The melt's height is fixed by an assumed volume for each oxide, which the added thickness mostly repeats.", "note": "This is one small glass. Its step scatters from glass to glass by 0.6 to 1.2 V, depending on the layer, so only the mean of many is a prediction. A state's shares are as the DFT code divides it among the atoms, and another division would give other shares.", "zero_of_the_shifts": "The blank only adds HfO₂ to HfO₂, which should shift nothing, yet its vacuum step lies 0.26 ± 0.05 V from that of the stack with no layer, for an unknown cause. So the zero of these shifts is unsure by about that much, and those from the blank were mostly more negative than the measured ones.", "threshold_shift_of_all_cells_V": {"mean": -0.518, "standard_error": 0.065, "cells": 128, "mean_from_the_stack_with_no_layer": -0.254}, "r2SCAN": {"vacuum_step_hafnia_less_silica_eV": -0.981, "slab_gap_eV": 4.099, "highest_filled_state_shares": {"Si": 0.0, "O": 0.95, "Hf": 0.03, "Lu": 0.0, "La": 0.01}, "lowest_empty_state_shares": {"Si": 0.02, "O": 0.41, "Hf": 0.07, "Lu": 0.07, "La": 0.42}, "threshold_shift_V": -0.952, "largest_force_left_eV_per_angstrom": 0.089, "dopants": {"La": {"effective_coordination_number": 4.33, "oxygen_bond_angstrom": 2.363, "share_of_its_oxygens_on_Si": 0.52, "share_of_its_oxygens_on_Hf": 0.44}, "Lu": {"effective_coordination_number": 4.95, "oxygen_bond_angstrom": 2.188, "share_of_its_oxygens_on_Si": 0.25, "share_of_its_oxygens_on_Hf": 0.38}}, "Si_O_Si_bridges": 41, "oxygens_on_one_Si": 14, "O_O_bonds": 0}, "structure_from_the_learned_potentials": {"cell_angstrom": [10.5, 10.5, 30.0], "elements": "Si O O O O Si Si O O O Si O Si O O Si Si O Si Si O O O O O O O Si O O Si O O O O O O O Si O Si Si O O Si O Si O O O O Si O O O O Si O O O Si O O Si O O Si O O Si Si Si O Hf Hf O O O O O O O O Hf O Hf O O O O O Hf O Hf O Hf O O O O O Hf Hf O O Hf Hf O O O O O Hf Hf O O O O Hf Hf O O O O Hf Hf O O O O Hf Hf O O Hf Hf O Hf Hf O O O Hf O Lu O La O O La La O Lu O La O O O La O O O O La", "tags": "00000101101101110010101010110010110000110110010101101101111000011010010022122212111111222121212112212111221211122211112212211211122222211221221111111111111111111111", "positions_angstrom": [[2.89, 8.423, 6.045], [7.888, 6.806, 6.393], [8.286, 2.009, 7.371], [9.665, 8.575, 5.897], [4.387, 8.602, 5.469], [6.977, 9.028, 13.543], [6.776, 9.222, 8.926], [5.74, 2.141, 10.905], [1.491, 3.499, 16.449], [8.072, 8.752, 8.062], [1.744, 0.176, 12.591], [0.374, 5.173, 10.257], [1.938, 3.24, 7.112], [6.986, 0.21, 9.562], [7.333, 5.897, 18.116], [9.239, 5.236, 10.109], [1.843, 8.073, 8.586], [3.144, 2.26, 6.632], [7.344, 4.379, 17.498], [1.388, 6.0, 6.587], [8.027, 10.24, 13.106], [4.971, 0.527, 5.88], [2.496, 9.24, 12.564], [1.742, 9.541, 5.687], [8.515, 3.95, 10.757], [8.966, 5.626, 8.581], [8.569, 6.531, 10.83], [8.908, 7.158, 12.253], [0.643, 9.047, 8.045], [0.4, 2.81, 6.808], [0.21, 1.327, 10.428], [2.182, 4.626, 6.349], [4.608, 10.262, 10.41], [10.265, 3.545, 13.863], [7.006, 9.18, 5.634], [5.868, 2.868, 6.324], [1.496, 6.551, 8.118], [10.315, 5.756, 6.289], [2.555, 7.837, 11.689], [6.321, 8.263, 10.145], [8.16, 8.385, 6.468], [9.458, 10.087, 12.389], [7.578, 7.565, 13.096], [10.125, 0.452, 6.417], [8.85, 5.644, 6.958], [0.689, 2.794, 10.893], [0.329, 9.528, 6.507], [1.912, 8.094, 10.189], [4.987, 1.571, 8.383], [9.392, 0.818, 11.289], [2.094, 6.587, 12.536], [9.874, 1.693, 7.389], [1.389, 0.372, 10.985], [5.697, 9.309, 12.601], [2.157, 7.042, 5.609], [9.735, 6.034, 13.057], [5.163, 8.906, 11.136], [2.864, 4.299, 10.949], [6.756, 9.081, 15.085], [5.635, 9.435, 7.799], [4.702, 1.822, 6.791], [6.578, 3.609, 8.685], [3.113, 8.473, 7.662], [9.423, 4.918, 14.233], [2.196, 1.437, 13.45], [1.97, 3.516, 8.697], [1.5, 4.011, 10.148], [10.328, 1.296, 8.874], [8.047, 4.34, 6.494], [5.553, 0.991, 9.798], [7.188, 3.207, 7.216], [5.518, 9.542, 6.186], [3.477, 2.148, 22.703], [10.477, 0.677, 24.096], [0.262, 4.893, 17.207], [6.973, 2.147, 22.708], [5.222, 4.635, 24.473], [5.228, 7.076, 24.524], [5.074, 5.934, 19.778], [5.229, 9.884, 24.469], [7.007, 3.502, 18.903], [5.287, 0.718, 20.124], [8.812, 8.759, 20.819], [10.493, 10.148, 20.414], [8.592, 8.398, 17.129], [10.338, 4.979, 20.47], [10.474, 4.675, 22.516], [10.471, 7.399, 22.711], [10.482, 9.926, 22.512], [1.803, 5.968, 20.375], [1.73, 9.881, 24.467], [1.617, 7.493, 19.075], [3.474, 4.676, 22.517], [3.542, 4.73, 20.409], [10.475, 2.15, 22.71], [6.914, 10.072, 20.427], [8.923, 0.792, 15.736], [3.475, 7.396, 22.713], [8.723, 4.635, 24.471], [0.158, 3.649, 18.952], [6.979, 7.394, 22.704], [1.785, 2.164, 19.284], [6.76, 4.965, 20.355], [7.873, 4.494, 14.245], [1.729, 1.823, 24.519], [3.478, 0.677, 24.094], [8.872, 2.225, 19.17], [8.721, 7.079, 24.531], [10.291, 6.225, 18.73], [8.533, 6.041, 20.502], [8.826, 3.503, 20.821], [3.481, 9.921, 22.512], [6.975, 5.929, 24.1], [8.723, 3.265, 22.998], [3.357, 3.632, 18.684], [8.832, 3.781, 17.185], [5.222, 3.639, 20.935], [7.582, 0.883, 18.344], [6.974, 0.679, 24.098], [8.725, 8.515, 22.996], [5.179, 8.864, 20.945], [1.723, 4.631, 24.472], [8.729, 9.888, 24.464], [1.752, 0.746, 20.717], [7.68, 10.047, 16.684], [1.724, 8.512, 22.995], [2.007, 6.103, 17.459], [1.816, 3.45, 20.895], [8.735, 0.803, 20.609], [5.223, 1.828, 24.526], [5.224, 3.267, 22.998], [5.228, 8.513, 22.997], [1.719, 7.074, 24.525], [6.976, 9.925, 22.515], [10.47, 5.927, 24.101], [8.72, 7.627, 18.989], [0.065, 1.122, 18.763], [1.726, 3.265, 22.996], [3.472, 5.927, 24.103], [3.135, 0.849, 18.611], [8.723, 1.828, 24.525], [6.976, 4.672, 22.516], [3.515, 10.004, 20.312], [5.648, 10.171, 17.099], [3.476, 4.745, 16.727], [4.148, 7.666, 11.29], [0.337, 1.683, 15.287], [6.128, 3.949, 16.499], [1.721, 8.714, 20.847], [5.295, 4.411, 10.316], [7.595, 2.804, 12.391], [0.037, 8.756, 18.91], [5.767, 5.074, 14.592], [3.293, 8.556, 18.794], [5.254, 7.858, 17.683], [3.786, 4.255, 14.663], [0.229, 10.425, 13.342], [5.904, 4.384, 12.45], [5.228, 1.693, 18.049], [4.835, 6.314, 16.082], [6.958, 8.642, 19.06], [10.063, 5.613, 15.527], [9.68, 8.563, 11.919], [2.112, 4.39, 13.217]]}, "structure_after_r2SCAN": {"cell_angstrom": [10.5, 10.5, 30.0], "elements": "Si O O O O Si Si O O O Si O Si O O Si Si O Si Si O O O O O O O Si O O Si O O O O O O O Si O Si Si O O Si O Si O O O O Si O O O O Si O O O Si O O Si O O Si O O Si Si Si O Hf Hf O O O O O O O O Hf O Hf O O O O O Hf O Hf O Hf O O O O O Hf Hf O O Hf Hf O O O O O Hf Hf O O O O Hf Hf O O O O Hf Hf O O O O Hf Hf O O Hf Hf O Hf Hf O O O Hf O Lu O La O O La La O Lu O La O O O La O O O O La", "tags": "00000101101101110010101010110010110000110110010101101101111000011010010022122212111111222121212112212111221211122211112212211211122222211221221111111111111111111111", "positions_angstrom": [[2.89, 8.423, 6.045], [7.888, 6.806, 6.393], [8.286, 2.009, 7.371], [9.665, 8.575, 5.897], [4.387, 8.602, 5.469], [7.006, 9.09, 13.59], [6.776, 9.222, 8.926], [5.787, 2.2, 10.904], [1.83, 4.041, 16.134], [8.072, 8.752, 8.062], [1.712, 0.21, 12.599], [0.405, 5.244, 10.232], [1.938, 3.24, 7.112], [6.993, 0.228, 9.534], [7.772, 6.5, 17.742], [9.268, 5.282, 10.112], [1.843, 8.073, 8.586], [3.144, 2.26, 6.632], [7.729, 4.946, 17.241], [1.388, 6.0, 6.587], [7.997, 10.312, 13.088], [4.971, 0.527, 5.88], [2.474, 9.283, 12.568], [1.742, 9.541, 5.687], [8.615, 3.964, 10.743], [8.966, 5.626, 8.581], [8.52, 6.576, 10.775], [8.907, 7.289, 12.146], [0.643, 9.047, 8.045], [0.4, 2.81, 6.808], [0.206, 1.404, 10.429], [2.182, 4.626, 6.349], [4.644, 10.333, 10.471], [10.562, 3.828, 13.828], [7.006, 9.18, 5.634], [5.868, 2.868, 6.324], [1.496, 6.551, 8.118], [10.315, 5.756, 6.289], [2.57, 7.88, 11.698], [6.339, 8.318, 10.19], [8.16, 8.385, 6.468], [9.433, 10.209, 12.371], [7.604, 7.615, 13.11], [10.125, 0.452, 6.417], [8.85, 5.644, 6.958], [0.743, 2.848, 10.882], [0.329, 9.528, 6.507], [1.925, 8.1, 10.189], [4.987, 1.571, 8.383], [9.376, 0.98, 11.324], [2.178, 6.617, 12.557], [9.874, 1.693, 7.389], [1.346, 0.405, 10.996], [5.686, 9.308, 12.685], [2.157, 7.042, 5.609], [9.882, 6.251, 12.867], [5.185, 8.969, 11.182], [2.907, 4.384, 10.891], [6.903, 9.168, 15.153], [5.635, 9.435, 7.799], [4.702, 1.822, 6.791], [6.578, 3.609, 8.685], [3.113, 8.473, 7.662], [9.66, 5.174, 14.079], [2.205, 1.47, 13.456], [1.97, 3.516, 8.697], [1.521, 4.074, 10.137], [10.328, 1.296, 8.874], [8.047, 4.34, 6.494], [5.589, 1.04, 9.81], [7.188, 3.207, 7.216], [5.518, 9.542, 6.186], [3.87, 2.732, 22.397], [10.869, 1.262, 23.79], [0.627, 5.439, 16.932], [7.365, 2.731, 22.402], [5.614, 5.219, 24.167], [5.62, 7.66, 24.218], [5.439, 6.509, 19.446], [5.621, 10.468, 24.163], [7.39, 4.117, 18.666], [5.665, 1.3, 19.862], [9.14, 9.338, 20.466], [10.864, 10.73, 20.109], [9.167, 9.083, 16.787], [10.688, 5.597, 20.182], [10.866, 5.259, 22.21], [10.864, 7.983, 22.405], [10.874, 10.51, 22.206], [2.177, 6.537, 20.075], [2.122, 10.466, 24.161], [1.996, 8.065, 18.782], [3.867, 5.26, 22.211], [3.92, 5.311, 20.122], [10.867, 2.734, 22.404], [7.297, 10.649, 20.09], [8.923, 1.366, 15.356], [3.868, 7.98, 22.407], [9.115, 5.219, 24.165], [0.553, 4.248, 18.685], [7.372, 7.979, 22.398], [2.161, 2.743, 18.991], [7.125, 5.574, 20.091], [8.121, 4.694, 14.068], [2.122, 2.407, 24.213], [3.87, 1.261, 23.788], [9.243, 2.835, 18.891], [9.113, 7.663, 24.225], [10.658, 6.818, 18.43], [8.894, 6.638, 20.192], [9.22, 4.096, 20.534], [3.874, 10.505, 22.206], [7.368, 6.513, 23.794], [9.116, 3.849, 22.692], [3.734, 4.187, 18.402], [9.19, 4.236, 16.979], [5.602, 4.235, 20.637], [7.926, 1.47, 18.102], [7.366, 1.264, 23.792], [9.117, 9.099, 22.69], [5.602, 9.424, 20.603], [2.115, 5.215, 24.166], [9.121, 10.472, 24.158], [2.099, 1.32, 20.405], [7.924, 10.58, 16.502], [2.117, 9.096, 22.689], [2.35, 6.665, 17.156], [2.241, 4.009, 20.598], [9.14, 1.391, 20.317], [5.615, 2.412, 24.22], [5.616, 3.851, 22.692], [5.62, 9.097, 22.691], [2.111, 7.658, 24.219], [7.368, 10.509, 22.209], [10.863, 6.511, 23.795], [9.104, 8.233, 18.594], [0.429, 1.721, 18.38], [2.118, 3.849, 22.69], [3.864, 6.511, 23.797], [3.521, 1.426, 18.348], [9.115, 2.412, 24.219], [7.369, 5.257, 22.21], [3.907, 10.574, 20.002], [5.918, 10.873, 16.746], [3.817, 5.27, 16.483], [4.162, 7.74, 11.298], [0.511, 1.962, 15.278], [6.465, 4.52, 16.31], [2.122, 9.283, 20.549], [5.311, 4.494, 10.255], [7.655, 2.894, 12.412], [0.446, 9.344, 18.627], [6.099, 5.529, 14.323], [3.658, 9.135, 18.473], [5.54, 8.43, 17.254], [4.201, 4.542, 14.53], [0.203, 10.482, 13.341], [6.048, 4.566, 12.331], [5.598, 2.342, 17.795], [5.095, 6.829, 15.737], [7.356, 9.342, 18.534], [10.199, 6.037, 15.328], [9.583, 8.724, 11.767], [2.407, 4.428, 13.227]]}, "run_times": ["melt and quench of 2 cells with the learned potential PET-MAD, 64 runs (164 atoms): 2,238 to 6,788 s each on 4 vCPUs (AMD EPYC, Intel Xeon).", "r²SCAN relaxation, 128 runs (164 atoms): 142 to 1,430 s each on 16 vCPUs (AMD EPYC, Intel Xeon).", "HSE06 single point, 4 runs (164 atoms): 454 to 847 s each on 16 vCPUs (AMD EPYC, Intel Xeon)."]}